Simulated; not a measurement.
{"formula": "Zn2SiO4", "space_group": "I-42d", "property": "point defect", "of": {"defect": "Li on Zn's site"}, "method": {"name": "HSE06 supercell at one k-point, with the atoms held where r²SCAN left them after a search in PBEsol, and corrected for its size", "program": "VASP 6.6.1, with our DFT code for the band gap and the permittivities, and pydefect 0.10.1 for the correction", "known_error": "Only two deep acceptors' levels were checked, which were 0.06 and 0.13 eV deeper than measured; it binds localised holes less deeply than our study in r²SCAN, by up to 2 eV in the widest gaps."}, "notes": ["Charges from +1 to −1 were calculated, in a supercell of 56 atoms whose images lie 9.5 Å apart. There, at one mean-value k-point, away from Γ, VASP relaxed six defect structures with PBEsol, and then, with r²SCAN, the best at each charge that the defect held. A relaxation stops, often at its first step in the second functional, once it is predicted to gain under 4 meV more in the first or 8 meV in the second, and that gain is counted. One that runs out of steps may have up to 50 meV left. The size correction (after Kumagai and Oba) uses a static permittivity of 8.8 to 9.0 by axis.", "Only the nearest neighbours are listed, so longer bonds may be left out.", "The remaining notes are on the crystal's structure and ground state.", "The measured crystal that matches it was made under high pressure, and may be only metastable at normal pressure.", "A real form can lie above another if it is made at high pressure or temperature. DFT can also misrank two forms, as r²SCAN puts rutile above anatase, and hcp Co above bcc.", "The gap in r²SCAN is typically 20 to 30% too narrow, by our tests."], "caution": "Some of these results are doubtful; see the notes after them.", "values": {"host_band_gap_eV": 4.74, "stable_charges": [0, -1], "further_charges_may_be_stable": true, "transition_levels": [{"charges": "0/-1", "above_valence_band_eV": 0.76, "below_conduction_band_eV": 3.98}]}, "structure": {"cell": {"a": 7.013, "c": 6.441}, "sites": [["Zn", "8d", 0.3438, 0.25, 0.125], ["Si", "4a", 0, 0, 0], ["O", "16e", 0.0151, 0.693, 0.3921]], "relaxed_in": "r²SCAN", "starting_structure": "a measured one from the Crystallography Open Database"}, "ground_state": {"method": "r²SCAN", "program": "our DFT code", "energy_above_hull_meV_per_atom": 16, "magnetic_order": "none"}, "notes_on_the_results": {"notes": ["VASP then ran HSE06 on two of the defect's structures and on the perfect cell, with the atoms held. Those are the states that were stable in r²SCAN or might become so, and the hybrid hasn't tested any other charge. The valence-band top is the perfect cell's highest level, moved by r²SCAN's step from its k-point to the true top, and the gap of 4.7 eV is HSE06's by our DFT code.", "As the Fermi level rises through the gap, the defect's charge goes from 0 to −1. (0/−1) lies 0.76 eV above the valence-band top and 3.98 eV below the conduction-band bottom. No positive state was found to be stable in the gap (but no starting structure put a second hole into the first one's distortion).", "Counting from the valence-band top, the study from r²SCAN's energies, in the same gap, has (0/−1) at 1.40 eV. That study's energy at a charge of 0 isn't plain r²SCAN's, whose self-interaction tends to spread a carrier. The trapped hole's energy is taken from its orbital, as calculated in the same structure without that carrier.", "At a charge of −1, it has 4 O at 1.94 to 1.97 Å, where Zn had 4 O at 1.96 Å. At a charge of 0, with one unpaired electron and 71% of the atoms' spin on one O, it has 4 O at 1.89 to 2.16 Å, where Zn had 4 O at 1.96 Å.", "With self-interaction taken out, the study in r²SCAN traps a hole 1.40 eV from the valence-band top, at a charge of 0. Methods can differ by half an eV or more on such a carrier, even on one structure.", "HSE06 often makes so wide a gap too narrow, by a few tenths of an eV or, in the widest, by over 2 eV, so levels may lie further from one edge or both than is given, and one just inside the true gap may be missed.", "The remaining notes are on the crystal's structure and ground state.", "The crystal lies 16 meV per atom above another structure of this formula, a measured one (COD 9007627) in space group R-3."]}, "run_times": {"this_property": ["Our DFT code, r²SCAN single point (14 atoms, 4×4×4 k-mesh): 8 s on 4 vCPUs (AMD EPYC).", "Our DFT code, HSE06 single point with band energies (14 atoms, 32 k-points, bands at 1 k-point): 18 s on 16 vCPUs (AMD EPYC).", "Our DFT code, r²SCAN single point with band energies (14 atoms, 5×5×5 k-mesh, bands at 4 k-points): 11 s on 4 vCPUs (AMD EPYC).", "Our DFT code, r²SCAN DFPT Γ-point phonons, permittivity and Born charges with their ground state (14 atoms, 4×4×4 k-mesh, further k-points of its own for the field's response): 22 s on 16 vCPUs (AMD EPYC).", "pydefect, finite-size charge corrections, 11 runs: 2 to 3 s each on 4 vCPUs (Intel Xeon), summing to 26 s.", "Its runs, timed or not, include those on the perfect crystal, and the semilocal search for the defect's structures."]}}